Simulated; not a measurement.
{"formula": "MgRuF6", "space_group": "P-31c", "property": "electronic permittivity and Born charges", "method": {"name": "HSE06 perturbation theory, with the ions held, on the structure from r²SCAN, in its magnetic order and averaged over that order's domains", "program": "dft", "known_error": "In our tests of HSE06 on 15 magnetic insulators, beside four in which it gave no value or didn't finish, the electronic permittivity was typically 6% from the measured one, and no crystal's mean error was much over 10%, except in two compounds of Eu, whose values were 20 and 51% too high, but no tested crystal had a moment on a 4d or 5d metal."}, "notes": ["The indices and the reflectance, at normal incidence, hold well below the gap and above the vibrations, and the polarisability is by Clausius and Mossotti's relation. A single permittivity is a mean over directions, and the single index and the reflectance follow from the mean electronic permittivity. The principal indices are listed lowest first, and the birefringence is their spread.", "Tensors have x along a and y in the plane of a and b, and a Born tensor is that of the atom at its site's listed position, with a row for each direction of the field.", "The structure's stability wasn't tested in HSE06.", "The remaining notes are on the crystal's structure and ground state.", "r²SCAN can choose the wrong magnetic order, or give one to a crystal that really has none."], "caution": "Some of these results are doubtful; see the notes after them.", "values": {"electronic_permittivity": 2.43, "refractive_index": 1.56, "principal_refractive_indices": [1.553, 1.553, 1.569], "birefringence": 0.015, "reflectance_below_the_gap": 0.048, "electronic_polarisability_Å3_per_formula_unit": 7.47, "electronic_permittivity_tensor": [[2.41, 0, 0], [0, 2.41, 0], [0, 0, 2.46]], "born_charges_e": [{"site": "Mg", "mean": 2.48, "tensor": [[2.35, 0, 0], [0, 2.35, 0], [0, 0, 2.73]]}, {"site": "Ru", "mean": 3.87, "tensor": [[3.87, 0.1, 0], [-0.1, 3.87, 0], [0, 0, 3.89]]}, {"site": "F", "mean": -1.06, "tensor": [[-0.62, 0.33, 0.24], [0.22, -1.45, -0.69], [0.15, -0.67, -1.1]]}]}, "structure": {"cell": {"a": 4.913, "c": 9.283}, "sites": [["Mg", "2c", "1/3", "2/3", 0.25], ["Ru", "2b", 0, 0, 0], ["F", "12i", 0.0231, 0.327, 0.1226]], "relaxed_in": "r²SCAN", "starting_structure": "a calculated one from the Alexandria database"}, "ground_state": {"method": "r²SCAN", "program": "dft", "energy_above_hull_meV_per_atom": 9, "magnetic_order": "antiferromagnetic"}, "notes_on_the_results": {"notes": ["Where the gap without exact exchange is narrow or closed, as it is here, HSE06's electronic permittivity can be far off.", "The remaining notes are on the crystal's structure and ground state.", "The crystal lies 9 meV per atom above another structure of this formula, one built by analogy in space group R-3.", "A distortion to a lower symmetry strains the crystal by up to 0.4% and shifts atoms by up to 0.02 Å, which is averaged out in the structure that is given.", "Without a U, the gap in r²SCAN of a compound with moments on an open d shell can be several times too narrow.", "The ground state leaves out spin–orbit coupling, which is strong on Ru, and can change or remove the moments, and with them the order and any gap."]}, "run_times": {"this_property": ["HSE06 single point (16 atoms, 48 k-points, spin-polarised): 33 s on 16 vCPUs (AMD EPYC).", "HSE06 DFPT permittivity and Born charges with their ground state (16 atoms, 48 k-points, further k-points of its own for the field's response, spin-polarised): 8.9 min on 32 vCPUs (Intel Xeon).", "Together these used 4.9 vCPU-hours."]}}